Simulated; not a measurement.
{"property": "core-level binding energies and their shifts (XPS)", "surface": "bare C54-TiSi₂(001)", "species": "Ti(NMe2)4 (tetrakis(dimethylamido)titanium), adsorbed whole. 2 of its N are each bonded to 1 Ti of the surface; its Ti is bonded to 2 Si of the surface.", "structure_from": "r²SCAN+rVV10 in our DFT code relaxed it, after a search with a learned potential. It's the lowest structure found in which the adsorbate stays whole, and its reactions, which may lead lower, weren't searched for. In that functional it lies at -2.95 eV from the clean slab and the free adsorbate.", "series": ["Core levels after adsorption of compounds of Ti on bare C54-TiSi₂(001), changing the ligands", "Core levels after adsorption of the compounds M(NMe2)4 on bare C54-TiSi₂(001), changing the central atom M", "Core levels after adsorption of Ti(NMe2)4 on bare silicides and aluminides, changing the compound"], "slab": "The slab was cut from the bulk crystal, with 4 atomic layers. The lowest 2 are held at the bulk's places. Here its cell has 33 Ti, 64 Si, 8 C, 4 N and 24 H in all, on 1.57 nm², which makes 0.64 of the added species per nm². This four-layer slab takes a slight (2×1) distortion, which is calculated and not a measured one. The clean face is metastable, as a rearranged form of a slab of 96 atoms lies about 1.1 eV lower in r²SCAN+rVV10.", "definition": "A binding energy is the energy that takes one electron out of that atom's core shell, with the other electrons relaxed and the nuclei held, as in the main line of an X-ray photoelectron spectrum (XPS). It counts from the Fermi level. For a shift from a gas, the clean face's work function is added. A shift is this line less the other, so that a positive one is a higher binding energy. Its initial-state part is the change in the depth of the shell's Kohn–Sham level without a hole, and its final-state part is the rest, which is negative where the hole is better screened. Satellites, multiplets and vibrations are left out.", "method": "Plane-wave PAW DFT in VASP 6.6.1, in r²SCAN, RPBE and PBEsol, all on that one structure, with a cutoff of 450 eV, real-space projectors, Gaussian smearing of 0.15 eV, a Γ-centred 3×3 mesh, and the Coulomb kernel cut off across the vacuum. The PAW files are Ti_sv, Si_GW, C, N_GW and H. Each energy is the difference of two self-consistent total energies, with and without the hole (ΔSCF). The hole is spherical and has no spin, and the rest of the core is frozen. The runs have no spin. The electron goes to the Fermi level. Our own classical correction, for a charge and its mirror image with the calculated dipole, takes out the repulsion of the hole's periodic images. Charges are Bader's, from critic2, and count the hole's own. They're only a rough guide to a shift, since a hole makes its atom's basin swell, and the border between two atoms of one element moves easily. So a species' gain of Bader electrons overstates what the hole draws from the slab, most of all where its atom is bonded to the surface. A bond here is a distance within about 0.4 Å of the sum of two covalent radii.", "scale": "The calculation gives only differences, so each functional is made to match one measured line of each element, which no shift depends on: Ti 2p3/2 at 453.8 eV from the Fermi level in titanium (as given by the X-Ray Data Booklet); N 1s at 405.52 eV in NH3 gas (as given by Jana and Herbert, 2023); C 1s at 290.84 eV in CH4 gas (as given by Wang and Chong, 2025); Si 2p3/2 at 107.1 eV in SiH4 gas (our estimate from the 107.3 eV that Ozaki et al., 2016 give for Si 2p, which we take for the doublet's centre).", "known_errors": "Our lab check was on faces of metals, clean and with atoms or small molecules. r²SCAN missed 19 measured shifts of the substrate's own top atoms by 0.07 eV on average, or 20% of their mean size (RPBE by 0.06 eV and PBEsol by 0.06 eV), and by 0.1 at most, and had the right sign in 15 of the 15 of 0.2 eV or more. It missed 34 binding energies by 0.20 eV on average, or 0.05% (RPBE by 0.26 eV and PBEsol by 0.27 eV), and by 0.7 at most. In a change of those from one species or surface to another it missed by 0.29 eV, or 23% of the changes' mean size. That met our own marks. It had no case like this one, with such a species on this sort of substrate, so these values' errors may be larger. A transition metal's own line in a compound is less sure: r²SCAN missed 6 measured shifts of Ti, Cr, Fe and Co between gases by 0.45 eV on average, or 18% (HSE06 by 0.30 eV). The scale of Ti is set in a metallic crystal, and carries over to other materials less well. On such scales r²SCAN's binding energies of gases were off from measurements by -0.1 to +0.1 eV for Sn, -1.2 to -0.3 eV for Ti, -1.1 to -0.3 eV for Cr, +0.3 to +0.4 eV for Fe and +0.2 to +0.9 eV for Co (at most 0.3%), and no other element was tested. A distance between such a line and another element's has that error too, and shifts between like compounds should be surer. On the molecules by which we chose the PAW files, r²SCAN's shifts differed on average from those of all-electron PySCF, whose whole core relaxes, by 0.09 eV for Ti (3%; 3 molecules; 0.10 eV in the final-state part alone), 0.04 eV for N (1%; 8 molecules; 0.02 eV in the final-state part alone), 0.05 eV for C (1%; 10 molecules; 0.03 eV in the final-state part alone) and 0.18 eV for Si (7%; 6 molecules; 0.11 eV in the final-state part alone). In tests on Al, Cu or Ru, a line moved by 0.02 eV on average and 0.07 at most with the holes twice as far apart, at the same coverage (6 holes, in PBEsol); by 0.01 eV on average and 0.02 at most with a finer k-mesh (6 holes, in PBEsol); by 0.04 eV on average and 0.14 at most with a cutoff of 600 eV and exact projectors (6 holes, in r²SCAN). At the top of a tall species the holes' distance moved one by 0.11 eV. No thicker slab of a metal was tested. No shift of a surface species from a free molecule was checked against measurements, and such a one also has the error of the face's vacuum level. The lines are for this coverage, and include the field of the species in the other cells. In three PBEsol tests outside metals, a quarter of the coverage moved a line by 0.14 to 0.37 eV, or 14 to 27% of the species' change to the vacuum level. A line also depends on its structure: bonds 0.02 Å shorter moved one molecule's Hf 4f by 0.22 eV.", "doubts_on_the_structure": ["It counts as whole, but has 2 Ti–N bonds stretched by over 18%, and so has gone part of the way to a reaction."], "substrate": {"about": "Its own lines are of a hole in a supercell of 108 atoms of the bulk crystal, at the slab's calculated lattice. The scales' crystals have lattices of their own, so even a pure metal's line can differ a little from the one that sets its scale.", "binding_energy_eV": {"Ti 2p3/2": {"r²SCAN": 453.35, "RPBE": 453.39, "PBEsol": 453.36}, "Si 2p3/2": {"r²SCAN": 98.97, "RPBE": 99.08, "PBEsol": 99.16}}, "clean_face's_work_function_eV": {"r²SCAN": 3.76, "RPBE": 3.66, "PBEsol": 3.84}, "work_function_with_the_species_in_r²SCAN_eV": 3.2}, "lines": [{"line": "Ti 2p3/2", "atom": "Ti1", "which_is": "Ti in Ti(NMe2)4, bonded to 4 N, and to 2 Si of the surface", "atoms_like_it_with_itself": 1, "bond_lengths_ang": {"N": [1.96, 1.96, 2.32, 2.33], "surface Si": [2.7, 2.73]}, "height_over_the_clean_face's_outermost_heavy_atom_ang": 2.3, "doubt": "So cases with and without spin compare poorly.", "binding_energy_eV": {"RPBE": 454.98, "PBEsol": 454.94}, "shifts": [{"from": "the substrate's own line", "eV": {"RPBE": 1.59, "PBEsol": 1.58}, "initial-state_part_in_r²SCAN_eV": 1.84, "final-state_part_in_r²SCAN_eV": -0.14}, {"from": "free Ti(NMe2)4's Ti bonded to 4 N", "eV": {"PBEsol": -1.53}, "initial-state_part_in_r²SCAN_eV": 1.16, "final-state_part_in_r²SCAN_eV": -2.91}], "in_r²SCAN": {"bader_charge_without_and_with_the_hole_e": [1.85, 1.48], "species'_gain_of_bader_electrons_with_the_hole": 1.14, "correction_for_the_hole's_images_already_included_eV": 0.0}}, {"line": "N 1s", "atom": "N2", "which_is": "N in Ti(NMe2)4, bonded to 2 C and Ti, and to Ti of the surface", "atoms_like_it_with_itself": 2, "bond_lengths_ang": {"C": [1.47, 1.47], "Ti": [2.33], "surface Ti": [2.08]}, "height_over_the_clean_face's_outermost_heavy_atom_ang": 2.2, "binding_energy_eV": {"r²SCAN": 398.08, "RPBE": 398.07, "PBEsol": 398.25}, "shifts": [{"from": "free Ti(NMe2)4's N bonded to 2 C and Ti", "eV": {"r²SCAN": -0.99, "RPBE": -1.04, "PBEsol": -0.91}, "initial-state_part_in_r²SCAN_eV": 1.05, "final-state_part_in_r²SCAN_eV": -2.04}], "in_r²SCAN": {"bader_charge_without_and_with_the_hole_e": [-1.26, -1.21], "species'_gain_of_bader_electrons_with_the_hole": 0.6, "correction_for_the_hole's_images_already_included_eV": -0.01}}, {"line": "C 1s", "atom": "C3", "which_is": "C in Ti(NMe2)4, bonded to 3 H and N", "atoms_like_it_with_itself": 8, "bond_lengths_ang": {"H": [1.09, 1.1, 1.1], "N": [1.47]}, "height_over_the_clean_face's_outermost_heavy_atom_ang": 2.8, "binding_energy_eV": {"r²SCAN": 285.49, "RPBE": 285.44, "PBEsol": 285.43}, "shifts": [{"from": "free Ti(NMe2)4's C bonded to 3 H and N (the mean of 8 such atoms, at 290.83 eV in r²SCAN, which lie from 290.77 to 290.88)", "eV": {"r²SCAN": -1.57, "RPBE": -1.65, "PBEsol": -1.53}, "initial-state_part_in_r²SCAN_eV": 0.49, "final-state_part_in_r²SCAN_eV": -2.06}], "in_r²SCAN": {"bader_charge_without_and_with_the_hole_e": [0.35, -0.79], "species'_gain_of_bader_electrons_with_the_hole": 0.52, "range_of_the_like_atoms'_initial-state_shifts_from_this_one_eV": [-0.13, 0.33], "correction_for_the_hole's_images_already_included_eV": -0.02}}, {"line": "N 1s", "atom": "N4", "which_is": "N in Ti(NMe2)4, bonded to 2 C and Ti", "atoms_like_it_with_itself": 2, "bond_lengths_ang": {"C": [1.44, 1.45], "Ti": [1.96]}, "height_over_the_clean_face's_outermost_heavy_atom_ang": 3.4, "binding_energy_eV": {"r²SCAN": 397.87, "RPBE": 397.86, "PBEsol": 398.06}, "shifts": [{"from": "free Ti(NMe2)4's N bonded to 2 C and Ti", "eV": {"r²SCAN": -1.2, "RPBE": -1.24, "PBEsol": -1.1}, "initial-state_part_in_r²SCAN_eV": 0.77, "final-state_part_in_r²SCAN_eV": -1.97}], "in_r²SCAN": {"bader_charge_without_and_with_the_hole_e": [-1.21, -1.17], "species'_gain_of_bader_electrons_with_the_hole": 0.68, "correction_for_the_hole's_images_already_included_eV": -0.04}}, {"line": "Ti 2p3/2", "atom": "Ti5", "which_is": "surface Ti bonded to 8 Si, and to N of the species", "atoms_like_it_with_itself": 2, "bond_lengths_ang": {"Si": "2.64 to 2.93", "species N": [2.08]}, "height_over_the_clean_face's_outermost_heavy_atom_ang": 0.1, "binding_energy_eV": {"r²SCAN": 454.19, "RPBE": 454.15, "PBEsol": 454.12}, "shifts": [{"from": "the substrate's own line", "eV": {"r²SCAN": 0.84, "RPBE": 0.76, "PBEsol": 0.76}, "initial-state_part_in_r²SCAN_eV": 1.12, "final-state_part_in_r²SCAN_eV": -0.28}], "in_r²SCAN": {"bader_charge_without_and_with_the_hole_e": [1.42, 1.01], "correction_for_the_hole's_images_already_included_eV": 0.0}}, {"line": "Si 2p3/2", "atom": "Si6", "which_is": "surface Si bonded to Si and 4 Ti, and to Ti of the species", "atoms_like_it_with_itself": 2, "bond_lengths_ang": {"Si": [2.53], "Ti": [2.55, 2.7, 2.76, 2.82], "species Ti": [2.7]}, "height_over_the_clean_face's_outermost_heavy_atom_ang": 0.0, "binding_energy_eV": {"r²SCAN": 98.97, "RPBE": 99.08, "PBEsol": 99.2}, "shifts": [{"from": "the substrate's own line", "eV": {"r²SCAN": 0.0, "RPBE": 0.01, "PBEsol": 0.04}, "initial-state_part_in_r²SCAN_eV": 0.11, "final-state_part_in_r²SCAN_eV": -0.11}], "in_r²SCAN": {"bader_charge_without_and_with_the_hole_e": [-0.71, -1.15], "correction_for_the_hole's_images_already_included_eV": 0.0}}], "agreement_of_the_functionals": {"shifts_whose_sign_they_agree_on": 6, "shifts_whose_sign_they_disagree_on": 0, "other_shifts_within_0.1_eV_of_zero_in_one_or_more": 1, "their_mean_span": "0.13 eV, or 11% of the shifts' mean size"}, "clean_face's_top_atoms'_binding_energies_in_r²SCAN_eV": ["Si bonded to 2 Si and 4 Ti, 0.1 Å deep: 99.04", "Ti bonded to 8 Si, 0.1 Å deep: 453.74", "Ti bonded to 10 Si, 2.2 Å deep: 453.35", "Ti bonded to 10 Si, 2.1 Å deep: 453.68", "Si bonded to 2 Si and 5 Ti, 2.2 Å deep: 99.11"], "structure": {"about": "In Å, with z along the outward normal. The atoms with lines are numbered, and the rest of the species and the slab's nearest atoms follow.", "cell_ang": [[12.547, 0.0, 0.0], [-1.763, 12.492, 0.0], [0.0, 0.0, 22.0]], "atoms": ["Ti1 0.00 0.00 0.00", "N2 0.57 2.25 -0.12", "C3 -1.82 -2.57 0.51", "N4 1.60 -0.39 1.06", "Ti5 0.50 2.29 -2.19", "Si6 -1.32 0.29 -2.34", "C 0.46 -3.10 0.56", "N -0.54 -2.25 -0.11", "H 0.40 -2.97 1.65", "H 0.26 -4.16 0.36", "H 1.47 -2.87 0.24", "H -2.03 -3.65 0.43", "H -2.65 -2.04 0.04", "H -1.81 -2.31 1.58", "C 3.02 -0.44 0.80", "C 1.37 -0.77 2.44", "H 3.39 -1.48 0.85", "H 3.25 -0.03 -0.19", "H 3.59 0.14 1.54", "H 0.31 -0.97 2.64", "H 1.70 0.02 3.14", "H 1.92 -1.68 2.70", "C 1.86 2.56 0.51", "C -0.41 3.12 0.56", "H 2.68 2.02 0.04", "H 1.85 2.30 1.58", "H 2.09 3.64 0.42", "H -1.42 2.89 0.24", "H -0.34 2.99 1.65", "H -0.20 4.17 0.34", "C -1.49 0.82 2.36", "N -1.65 0.41 0.98", "C -3.06 0.45 0.66", "H -0.44 1.01 2.61", "H -2.04 1.75 2.56", "H -1.87 0.06 3.06", "H -3.25 -0.04 -0.31", "H -3.66 -0.09 1.40", "H -3.43 1.49 0.62", "Ti -0.44 -2.31 -2.19", "Ti -4.10 0.78 -2.41", "Si -0.89 -1.04 -4.46", "Ti 4.18 -0.81 -2.42", "Ti -1.75 1.54 -4.53", "Si 3.31 1.60 -2.48", "Si -3.23 -1.64 -2.49", "Si 0.97 1.01 -4.45", "Si -0.32 4.81 -2.44", "Si 0.04 3.59 -4.51", "Si 1.39 -0.32 -2.32", "Si -2.32 2.86 -2.45", "Si 2.40 -2.89 -2.45", "Si 0.40 -4.83 -2.43", "Si 2.24 4.63 -2.44", "Si -2.17 -4.66 -2.44", "Si -3.54 -0.51 -4.56", "Ti 2.74 3.11 -4.46", "Si 6.80 -1.56 -2.40"]}, "run_times": ["the ground state of a slab in VASP, in PBEsol and then RPBE and then r²SCAN (133 atoms): 3,531 s on 16 vCPUs (Intel Xeon).", "a core hole of a slab in VASP, in PBEsol and then RPBE and then r²SCAN, 6 runs (133 atoms): 3,947 to 6,756 s each on 16 vCPUs (AMD EPYC)."]}